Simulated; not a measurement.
{"formula": "CdPdF6", "space_group": "R-3", "property": "point defect", "of": {"defect": "Cd on Pd's site"}, "method": {"name": "HSE06 supercell at one k-point, with the atoms held where r²SCAN left them after a search in PBEsol, and corrected for its size", "program": "VASP 6.6.1, with our DFT code for the band gap and the permittivities, and pydefect 0.10.1 for the correction"}, "notes": ["Charges from 0 to −2 were calculated, in a supercell of 64 atoms whose images lie 10.2 Å apart. There, at one mean-value k-point, away from Γ, VASP relaxed nine defect structures with PBEsol, and then, with r²SCAN, the best at each charge that the defect held. A relaxation stops, often at its first step in the second functional, once it is predicted to gain under 4 meV more in the first or 8 meV in the second, and that gain is counted. One that runs out of steps may have up to 50 meV left. The size correction (after Kumagai and Oba) uses a static permittivity of 5.4 to 6.2 by axis.", "Each charge's spin was chosen at a k-point that splits degenerate levels, and in PBEsol unless another came close there, so a higher one may be the true one. Only the nearest neighbours are listed, so longer bonds may be left out.", "In such a compound of Pd, HSE06's gap may be too wide as well as too narrow, and the levels' depths err with it.", "The remaining notes are on the crystal's structure and ground state.", "In our tests on compounds of Rh, Ir, Pd, Pt or Au with oxygen or a halogen, the gap in r²SCAN was typically 30 to 50% narrower than HSE06's, which may itself be too wide."], "values": {"host_band_gap_eV": 4.08, "stable_charges": [0, -1, -2], "further_charges_may_be_stable": true, "transition_levels": [{"charges": "0/-1", "above_valence_band_eV": 1.44, "below_conduction_band_eV": 2.64}, {"charges": "-1/-2", "above_valence_band_eV": 2.62, "below_conduction_band_eV": 1.46}]}, "structure": {"cell": {"a": 5.085, "c": 14.476}, "sites": [["Cd", "3a", 0, 0, 0], ["Pd", "3b", 0, 0, 0.5], ["F", "18f", 0.0217, 0.3673, 0.0892]], "relaxed_in": "r²SCAN", "starting_structure": "a calculated one from the Materials Project"}, "ground_state": {"method": "r²SCAN", "program": "our DFT code", "energy_above_hull_meV_per_atom": 0, "magnetic_order": "none"}, "notes_on_the_results": {"notes": ["VASP then ran HSE06 on four of the defect's structures and on the perfect cell, with the atoms held. Those are the states that were stable in r²SCAN or might become so, and the hybrid hasn't tested any other charge. The valence-band top is the perfect cell's highest level, moved by r²SCAN's step from its k-point to the true top, and the gap of 4.1 eV is HSE06's by our DFT code.", "As the Fermi level rises through the gap, the defect's charge goes from 0 to −1, then −2. (0/−1) lies 1.44 eV above the valence-band top and 2.64 eV below the conduction-band bottom. (−1/−2) lies 2.62 eV above the valence-band top and 1.46 eV below the conduction-band bottom. No positive state was found to be stable in the gap.", "Counting from the valence-band top, the study from r²SCAN's energies, in the same gap, has (0/−1) at 1.92 eV; (−1/−2) at 2.88 eV.", "At a charge of −2, it has 6 F at 2.19 Å, where Pd had 6 F at 1.92 Å. At a charge of −1, with one unpaired electron and 95% of the atoms' spin on one Cd and four F, it has 6 F at 2.08 to 2.19 Å, where Pd had 6 F at 1.92 Å. At a charge of 0, with two unpaired electrons and 91% of the atoms' spin on one Cd and six F, it has 6 F at 2.09 Å, where Pd had 6 F at 1.92 Å.", "No run was made at a positive charge, since the search stops where PBEsol shows no level of the defect's own for more holes, so such a state isn't ruled out."], "on_the_method": {"known_error": "This sort of defect wasn't checked systematically, but donors' levels deeper than 0.1 eV were 0.3 eV from measured ones on average, and anion vacancies' 0.5 eV."}}, "run_times": {"this_property": ["Our DFT code, r²SCAN single point (8 atoms, 98 k-points): 5 s on 4 vCPUs (Intel Xeon).", "Our DFT code, HSE06 single point with band energies (8 atoms, 98 k-points, bands at 1 k-point): 40 s on 16 vCPUs (Intel Xeon).", "Our DFT code, r²SCAN single point with band energies (8 atoms, 196 k-points, bands at 4 k-points): 10 s on 4 vCPUs (Intel Xeon).", "Our DFT code, r²SCAN DFPT Γ-point phonons, permittivity and Born charges with their ground state (8 atoms, 162 k-points, further k-points of its own for the field's response): 20 s on 16 vCPUs (Intel Xeon).", "pydefect, finite-size charge corrections, 16 runs: 1 to 4 s each on 4 vCPUs, summing to 38 s.", "Its runs, timed or not, include those on the perfect crystal, and the semilocal search for the defect's structures."]}}